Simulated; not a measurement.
{"formula": "Sr2CaZn2Ge2", "space_group": "R-3m", "property": "optical response and colour of a metal", "method": {"name": "r²SCAN+rVV10", "program": "dft", "known_error": "In our tests on 21 metals, its reflectance near 633 nm missed the measured one by 4 percentage points in the median, but by 19 to 28 in copper, TiN and AuAl₂, and in an earlier test by 38 in VN."}, "notes": ["The spectrum is that of independent particles, without local fields or spin–orbit coupling. The free electrons' damping isn't calculated, but taken as 0.1 eV. The transitions between bands are smeared by 0.1 eV, and their lifetimes, which would smooth peaks and dips, are left out.", "A reflectance is a flat surface's at normal incidence, and the colour is that of its mirror reflection in daylight. They and ε are means over polarisations. The film is free-standing and has that mean ε, and the sunlight is AM1.5G. The sphere is far smaller than the wavelength, and a value for a range is a mean over photon energy.", "Local fields would change ε most for light polarised perpendicular to its layers.", "The lowest plasmon is taken as the first energy at which ε₁ rises through zero with an ε₂ under 2, or under 5 if that zero is sharp. The strongest peak of energy loss can lie far higher. Over 8 eV ε₁ often grazes zero, so the plasmon can be many eV wide, and another zero could have counted. Its energy hasn't been tested against measurement."], "structure": {"cell": {"a": 4.28, "c": 36.688}, "sites": [["Sr", "6c", 0, 0, 0.116], ["Ca", "3a", 0, 0, 0], ["Zn", "6c", 0, 0, 0.3887], ["Ge", "6c", 0, 0, 0.2772]], "relaxed_in": "r²SCAN+rVV10", "starting_structure": "a calculated one from the Alexandria database"}, "values": {"unscreened_plasma_energy_of_free_electrons_eV": 1.73, "least_unscreened_plasma_energy_over_polarisations_eV": 1.44, "polarisation_of_plasmon_and_onset": "across c", "lowest_plasmon_eV": 11.3, "interband_onset_eV": null, "reflectance_percent": {"450 nm": 46, "550 nm": 53, "633 nm": 48, "650 nm": 47}, "permittivity_at_633_nm": {"ε1": 10, "ε2": 12}, "interband_ε2": {"0.5 eV": 23, "0.75 eV": 18, "1 eV": 14, "1.25 eV": 14, "1.5 eV": 13, "2 eV": 13, "3 eV": 8.3, "5 eV": 5.4}, "colour_CIELAB": {"L*": 77, "a*": -5, "b*": 4, "C*": 6}, "sunlight_absorbed_by_an_opaque_piece_percent": 54, "daylight_through_a_10_nm_film_percent": 23, "width_of_hyperbolic_range_eV": 0.0, "absorption_of_a_small_sphere_in_water_um2_per_um3": {"400 to 700 nm": 19, "700 to 1350 nm": 5.6}, "mean_interband_ε2_from_800_to_2500_nm": 16}, "ground_state": {"method": "r²SCAN+rVV10", "program": "dft", "energy_above_hull_meV_per_atom": 88, "magnetic_order": "none"}, "notes_on_the_results": {"notes": ["The free electrons' plasma energy is 1.73 eV (1.9 across c and 1.4 along c). The plasmon is given for light polarised across c, where the crystal conducts best. That polarisation's ε₁ first rises through zero at 0.43 eV, but with an ε₂ of 27 that is too damped to count as a plasmon. The lowest zero that is sharp, or has little loss, is the plasmon at 11.30 eV.", "Up to 8 eV, the mean ε₂ of the transitions between bands has local peaks of 23 at 2.3 eV and 7.6 at 3.9 eV. For light polarised across c, the ε₂ of the transitions between bands is already over 1 at 0.3 eV, the lowest energy that is looked at, so no onset is given. A clear window, in which it stays under 1 just above the plasmon, is looked for only where the plasmon lies under 5 eV.", "At 633 nm, by axis, ε is 18 + 13i across c and −4.6 + 10i along c. Depending on the polarisation, it reflects 44% across c and 54% along c, a contrast of 10 points.", "The absorption of a small sphere of it in water has no strong, clear peak between 0.5 and 5 eV, but rises to 79 μm² per μm³ by 5 eV. The sphere's plasmon needs ε₁ near −3.5 and a small ε₂.", "From 3.69 eV to 5.47 eV, ε₁ is negative for one polarisation and positive for another, and that is the widest of several such stretches. But to count as hyperbolic it has to be larger in size than ε₂ in both, and no such range is 0.05 eV wide. Within that stretch it comes nearest at 4.40 eV, where ε is −2.9 + 6.4i across c and 2.6 + 4.1i along c."]}, "run_times": {"this_property": ["r²SCAN+rVV10 single point with independent-particle optics (7 atoms, 392 k-points, 111 bands, k·p interpolation between the k-points): 74 s on 4 vCPUs (AMD EPYC)."]}}